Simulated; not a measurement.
{"formula": "V6Cr5Co", "space_group": "Immm", "property": "magnetic ground state among collinear orders", "method": {"name": "r²SCAN", "program": "dft", "known_error": "On metals of V to Ni other than oxides and halides in our tests, it told rightly whether a magnet has a net moment or is an antiferromagnet in 82 of 96, made strong magnets' net moments 14% too large on average, and gave moments to 13 of 22 that have no magnetic order. Its competing phases and elements may have used any of our builds. Put on one zero, their energies agreed within 0.13 meV per atom in nine of ten, but about one magnetic run in fifty ended in another state."}, "notes": ["The moments are spins alone, and a site's is that within a sphere whose radius is about 0.4 of its atom's shortest bond.", "A label such as V1 counts that element's sites, in the structure's order.", "Moments that are too large can reverse the polarisation's sign, as they do in iron.", "r²SCAN puts the magnetic metals Cr, Fe and Co too low in energy beside many of their compounds, so one that has been made can seem unstable, most of all where that element is among its competing phases.", "In our tests r²SCAN made most magnetic metals' net moments too large, a few by over half. A weak moment can be several times too large, and even a large one may not be real."], "caution": "Some of these results are doubtful; see the notes after them.", "structure": {"cell": {"a": 4.138, "b": 5.855, "c": 12.357}, "sites": [["V", "4g", 0, 0.2478, 0], ["V", "8l", 0, 0.251, 0.333], ["Cr", "2b", 0, 0.5, 0.5], ["Cr", "4i", 0, 0, 0.1665], ["Cr", "4j", 0.5, 0, 0.3352], ["Co", "2c", 0.5, 0.5, 0]], "relaxed_in": "r²SCAN", "starting_structure": "a calculated one from the Alexandria database"}, "values": {"magnetic_order": "ferrimagnetic", "kind_of_order_is_decided_in_this_method": true, "net_moment_μB_per_formula_unit": 2.03, "magnetisation_T": 0.16, "site_moments_μB": {"V1": -0.98, "V2": -0.99, "Cr1": 1.44, "Cr2": 1.5, "Cr3": 1.51, "Co": 1.12}, "spin_polarisation_at_fermi_level_percent": -55, "list_of_orders": [{"order": "the ground state's order (spins opposed in all of the Cr3–V1 pairs at 2.52 Å, all of the Cr2–V2 pairs at 2.53 Å and none of the Co–Cr1 pairs at 2.93 Å)", "energy_meV_per_magnetic_atom": 0}, {"order": "spins opposed in all of the Cr3–V1 pairs at 2.52 Å, 2/3 of the Cr2–V2 pairs at 2.53 Å and none of the Co–Cr1 pairs at 2.93 Å (0.4 to 0.8 μB on V and 0.8 to 1.1 μB on Cr)", "energy_meV_per_magnetic_atom": 25}, {"order": "spins opposed in all of the Co–Cr1 pairs at 2.93 Å (no moment on V, 0.2 μB on only 3/5 of the Cr and 0.5 μB on Co)", "energy_meV_per_magnetic_atom": 32}]}, "ground_state": {"method": "r²SCAN", "program": "dft", "energy_above_hull_meV_per_atom": 30}, "notes_on_the_results": {"notes": ["By their coarse meshes of k-points, the list's energies can be several meV off.", "The polarisation is averaged over about 0.1 eV, and is negative since it favours the minority spin.", "Spins are opposed in all of the Cr3–V1 pairs at 2.52 Å and in all of the Cr2–V1 pairs at 2.52 Å.", "This is the lowest state found from 70 collinear starts. The list's distances and energies, per V or Cr or Co atom, are from rougher runs with fewer k-points, on the structure relaxed from parallel spins. Some spins of a parallel start turned over by themselves, so there is no relaxed parallel state to compare with. The list leaves out the state without moments, which lies at +32."]}}